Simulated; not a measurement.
{"material": "LaPt", "structure_type": "space group Cmcm", "space_group": "Cmcm (63)", "method": "Plane-wave PAW DFT, on a perfect, fully ordered crystal. r²SCAN, PBEsol and RPBE each relaxed it at 0 K within its space group, and searched its primitive cell for a lower electronic or magnetic state. Each keeps its own lattice. The main method is r²SCAN, whose lattice and moments any further method takes, with no such search. Spin–orbit coupling is left out unless it's named. Each film or square line is a flawless single crystal at 295 K, with the bulk's bands, and with walls that are assumed to scatter every electron diffusely. Grain boundaries, liners, surface states and confinement are left out, so the narrowest widths only show that model's limit. It's solved in the relaxation-time approximation, in which each state takes the transport time of the nearest patch of the Fermi surface in the bulk's full Boltzmann solution for scattering by phonons. A mean is over 192 evenly spread orientations, as for long grains in series.", "lab_check": "This model passed its lab check on elemental metals' films. With diffuse faces the main method differed from 16 measured rises in resistivity of thin single-crystal films, of 6 elemental metals and nearly all from one laboratory, by 39% on average (12 too low), where our limit for passing is 50%, and gave about half of the one magnet's. It differed from 12 less certain values by a factor of 1.5 on average. An earlier study of this model missed a stricter limit on more films. Lines are unchecked. No compound has a firm check.", "conventional_cell_by_method": {"r²SCAN": {"a_A": 3.9894, "b_A": 11.1958, "c_A": 4.5333}, "PBEsol": {"a_A": 3.9418, "b_A": 10.9898, "c_A": 4.4966}, "RPBE": {"a_A": 4.0332, "b_A": 11.2927, "c_A": 4.6159}}, "primitive_cell_in_r²SCAN": {"vectors_A": [[1.9947, -5.5979, 0.0], [1.9947, 5.5979, 0.0], [0.0, 0.0, 4.5333]], "fractional_sites": [["La", 0.8647, 0.1353, 0.25], ["La", 0.1353, 0.8647, 0.75], ["Pt", 0.5919, 0.4081, 0.25], ["Pt", 0.4081, 0.5919, 0.75]]}, "largest_difference_from_a_fuller_solution_on_the_Cartesian_axes_at_5_to_20_nm_percent": {"r²SCAN": 1.6, "PBEsol": 1.9, "RPBE": 1.7, "r²SCAN with spin–orbit coupling": 1.6}, "widths_nm": [2, 3, 4, 5, 7, 10, 15, 20, 30, 50], "mean_resistivity_uohm_cm": {"r²SCAN": {"bulk": 19.5, "film": [47.6, 38.9, 34.2, 31.3, 27.9, 25.3, 23.2, 22.2, 21.2, 20.5], "line": [79.5, 59.6, 49.4, 43.3, 36.3, 31.0, 26.9, 24.9, 23.0, 21.5]}, "PBEsol": {"bulk": 16.4, "film": [43.9, 35.4, 31.0, 28.1, 24.8, 22.2, 20.2, 19.2, 18.2, 17.4], "line": [76.1, 56.3, 46.3, 40.2, 33.2, 28.0, 23.9, 21.9, 19.9, 18.4]}, "RPBE": {"bulk": 17.9, "film": [47.6, 38.5, 33.6, 30.6, 26.9, 24.1, 21.9, 20.8, 19.8, 19.0], "line": [82.6, 61.1, 50.2, 43.6, 36.1, 30.3, 25.9, 23.8, 21.7, 20.1]}, "r²SCAN with spin–orbit coupling": {"bulk": 23.6, "film": [57.9, 47.2, 41.5, 38.0, 33.8, 30.6, 28.1, 26.9, 25.7, 24.8], "line": [96.1, 71.9, 59.7, 52.3, 43.8, 37.4, 32.5, 30.1, 27.8, 26.0]}}, "least_and_most_of_the_orientations_tried_in_r²SCAN_uohm_cm": {"film": {"5 nm": [19.7, 45.9], "10 nm": [17.0, 35.3], "20 nm": [15.6, 29.8]}, "line": {"5 nm": [28.4, 60.4], "10 nm": [21.0, 42.0], "20 nm": [17.4, 33.0]}}, "by_top_face_in_r²SCAN_uohm_cm": {"(001), with the current along [100]": {"film": {"5 nm": 29.9, "10 nm": 24.4, "20 nm": 21.7}, "line": {"5 nm": 37.9, "10 nm": 28.2, "20 nm": 23.5}}, "(001), with the current at right angles to [100]": {"film": {"5 nm": 45.9, "10 nm": 35.3, "20 nm": 29.8}, "line": {"5 nm": 59.7, "10 nm": 41.5, "20 nm": 32.7}}, "(100), with the current along [001]": {"film": {"5 nm": 19.7, "10 nm": 17.0, "20 nm": 15.6}, "line": {"5 nm": 28.4, "10 nm": 21.0, "20 nm": 17.4}}, "(100), with the current at right angles to [001]": {"film": {"5 nm": 36.1, "10 nm": 30.6, "20 nm": 27.7}, "line": {"5 nm": 59.7, "10 nm": 41.5, "20 nm": 32.7}}, "(010), with the current along [100]": {"film": {"5 nm": 26.5, "10 nm": 22.9, "20 nm": 21.0}, "line": {"5 nm": 37.9, "10 nm": 28.2, "20 nm": 23.5}}, "(010), with the current at right angles to [100]": {"film": {"5 nm": 21.6, "10 nm": 18.0, "20 nm": 16.0}, "line": {"5 nm": 28.4, "10 nm": 21.0, "20 nm": 17.4}}, "(110), with the current along [001]": {"film": {"5 nm": 20.7, "10 nm": 17.4, "20 nm": 15.7}, "line": {"5 nm": 28.7, "10 nm": 21.3, "20 nm": 17.6}}, "(110), with the current at right angles to [001]": {"film": {"5 nm": 37.6, "10 nm": 30.9, "20 nm": 27.5}, "line": {"5 nm": 58.7, "10 nm": 40.8, "20 nm": 32.1}}, "(101), with the current along [10-1]": {"film": {"5 nm": 28.6, "10 nm": 22.4, "20 nm": 19.2}, "line": {"5 nm": 35.6, "10 nm": 25.8, "20 nm": 20.9}}, "(101), with the current at right angles to [10-1]": {"film": {"5 nm": 43.2, "10 nm": 33.7, "20 nm": 29.0}, "line": {"5 nm": 60.4, "10 nm": 42.0, "20 nm": 33.0}}, "(011), with the current along [100]": {"film": {"5 nm": 29.7, "10 nm": 24.3, "20 nm": 21.6}, "line": {"5 nm": 38.2, "10 nm": 28.4, "20 nm": 23.6}}, "(011), with the current at right angles to [100]": {"film": {"5 nm": 40.6, "10 nm": 31.9, "20 nm": 27.5}, "line": {"5 nm": 52.4, "10 nm": 37.5, "20 nm": 30.1}}, "(111), with the current along [1-10]": {"film": {"5 nm": 41.2, "10 nm": 32.6, "20 nm": 28.2}, "line": {"5 nm": 58.8, "10 nm": 41.0, "20 nm": 32.2}}, "(111), with the current at right angles to [1-10]": {"film": {"5 nm": 27.8, "10 nm": 22.1, "20 nm": 19.1}, "line": {"5 nm": 36.8, "10 nm": 26.3, "20 nm": 21.2}}}, "mean_resistivity_of_a_10_nm_line": {"range_across_methods_as_percent_of_their_mean": 30.0, "over_copper's_in_the_same_functional": {"r²SCAN": 3.82, "PBEsol": 3.48, "RPBE": 3.5, "r²SCAN with spin–orbit coupling": 4.61}}, "mean_resistivity_of_a_5_nm_line": {"range_across_methods_as_percent_of_their_mean": 27.0, "over_copper's_in_the_same_functional": {"r²SCAN": 2.99, "PBEsol": 2.8, "RPBE": 2.83, "r²SCAN with spin–orbit coupling": 3.61}}, "run_times": ["r²SCAN relaxation of the crystal, with a search for lower electronic states, in the DFT code (4 atoms): 151 s on 32 vCPUs (AMD EPYC).", "PBEsol relaxation of the crystal, with a search for lower electronic states, in the DFT code (4 atoms): 121 s on 32 vCPUs (AMD EPYC 9755).", "RPBE relaxation of the crystal, with a search for lower electronic states, in the DFT code (4 atoms): 117 s on 32 vCPUs (AMD EPYC 9755).", "r²SCAN phonons and phonon-limited resistivity, in the DFT code (4 atoms): 157 s on one H100.", "PBEsol phonons and phonon-limited resistivity, in the DFT code (4 atoms): 87 s on one H100.", "RPBE phonons and phonon-limited resistivity, in the DFT code (4 atoms): 844 s on 32 vCPUs (Intel Xeon).", "r²SCAN with spin–orbit coupling phonons and phonon-limited resistivity, in the DFT code (4 atoms): 21,267 s on 32 vCPUs (AMD EPYC 9755)."]}